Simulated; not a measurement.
{"formula": "NaCa3IrO6", "space_group": "R-3c", "property": "Mössbauer parameters", "of": {"nucleus": "193Ir"}, "method": {"name": "r²SCAN", "program": "dft", "known_error": "These runs use the DFT code's usual PAW data, as the ground state did."}, "notes": ["The hyperfine field rests on the calculated magnetic order, leaves out its orbital and dipolar parts, which can be as large, and isn't given as a value. It has hardly been tested at this nucleus, and may be several times off.", "Spin–orbit coupling is left out, which can move the gradients at and beside Ir. In our tests it moved some heavy elements' by next to nothing, and Bi's in Bi₂Se₃ by over half.", "The gradients are those of the magnetic state, whose order, uneven filling of the orbitals or slight distortion can give a site a gradient or an asymmetry that the structure's symmetry forbids.", "The gradient at Ir depends on how its open d shell is filled, which spin–orbit coupling, left out here, can change. In our tests on four salts of Fe with nearly degenerate d orbitals, the splittings were mostly 1.6 to 3 times too large.", "The remaining notes are on the crystal's structure and ground state.", "The magnetic orders were compared without spin–orbit coupling, which is strong on Ir, and can change which is lowest.", "r²SCAN can choose the wrong magnetic order, or give one to a crystal that really has none."], "caution": "The crystal's structure or ground state is in some doubt; see the notes after the results.", "structure": {"cell": {"a": 9.233, "c": 11.125}, "sites": [["Na", "6a", 0, 0, 0.25], ["Ca", "18e", 0.3552, 0, 0.25], ["Ir", "6b", 0, 0, 0], ["O", "36f", 0.0316, 0.1903, 0.3996]], "relaxed_in": "r²SCAN", "starting_structure": "a calculated one from the Materials Project"}, "values": {"sites": {"Ir": {"isomer_shift_mm_per_s": 0.12, "quadrupole_splitting_mm_per_s": 3.84, "Vzz_1e21_V_per_m2": 24.6, "asymmetry": 0.24, "Vzz_axis": "at 21° to its shortest bond (to O)", "contact_hyperfine_field_T": null}}}, "ground_state": {"method": "r²SCAN", "program": "dft", "energy_above_hull_meV_per_atom": 0, "magnetic_order": "antiferromagnetic"}, "notes_on_the_results": {"notes": ["The parameters are for atoms at rest. Velocities are for the γ ray of 73 keV. The splitting has the sign of eQVzz, for the ground level's tabulated quadrupole moment Q of +751 mb (Stone, IAEA, INDC(NDS)-0833, 2021).", "At Ir the calculation gives a contact hyperfine field of size 59.7 T.", "By Löwdin's projections in the DFT code, Ir's d orbitals hold 6.82 electrons, and dxy + dx²−y² − (dxz + dyz)/2 − dz² is +0.45, with z along the axis of Vzz. These counts move charge from anions to cations, so they compare only between sites with like neighbours, and to about 0.03 electron. A positive imbalance makes Vzz more positive, but uneven p orbitals, which aren't counted, often outweigh it.", "The isomer shift is against Ir metal, from the density at the nucleus by a straight line that is fitted to the measured shifts of 7 sites. So few sites make the known error itself unsure, and five of them are complex ions, which we calculated in salts of our own choice.", "The remaining notes are on the crystal's structure and ground state.", "In its magnetic order, a distortion strains the crystal by up to 1.1% and shifts atoms by up to 0.05 Å, which is averaged out in the structure that is given.", "Without a U, the gap in r²SCAN of a compound with moments on an open d shell can be several times too narrow.", "By the formula's charges, its Ir has four 5d electrons, and in an octahedron spin–orbit coupling usually leaves such an ion with no moment (J = 0). So the real crystal may well have no moments on Ir, and no order of them. In our tests K₂OsBr₆ and Ba₂YIrO₆ kept their moments even with the coupling, though both are really non-magnetic (Warzanowski et al., doi:10.1103/PhysRevB.108.125120, 2023; and Hammerath et al., arXiv:1707.06027, 2017).", "We don't give the band gap with spin–orbit coupling, which is in doubt."]}, "run_times": {"this_property": ["r²SCAN single point with electric field gradients (44 atoms, 250 k-points, spin-polarised): 2.0 min on 16 vCPUs (Intel Xeon).", "r²SCAN single point (44 atoms, 250 k-points, spin-polarised): 3.4 min on 16 vCPUs (Intel Xeon).", "Together these used 86 vCPU-minutes."]}}